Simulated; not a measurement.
{"formula": "Fe2VSi", "space_group": "Fm-3m", "property": "surface energy and work function", "of": {"face": "(1 0 0)", "termination": "half a plane of VSi, with 2 Fe at 1.37 Å beneath it as cut"}, "method": {"name": "r²SCAN on a slab", "program": "dft", "known_error": "In our r²SCAN tests on four faces of Fe and Ni, work functions were 0.25 to 1.0 eV too low, and Fe's mean surface energy matched measurement; other magnets' are untested."}, "notes": ["The slab was started in the crystal's magnetic order, and no other was tried at the face.", "The surface stress is rough: in our test on one face of a metal, it went from 0.8 to 1.9 N/m with the mesh and the thickness.", "The moments are sizes, for each element's outermost atoms, however deep those lie. Each is within a sphere whose radius is about 0.4 of its atom's shortest bond, so a change in that bond at the face changes the value by that alone.", "The cut leaves half of one plane on each side, and a face that ends in a whole plane can have very different values.", "The cut breaks 24.7 Fe–Si (2.44 Å), 24.7 Fe–V (2.44 Å), 24.7 V–Si (2.75 to 2.85 Å) and 12.3 Fe–Fe (2.75 Å) bonds per nm², for the two new faces together.", "The slab is bare and stoichiometric. A learned potential (PET-OMat) chose its cut and starting positions, from which r²SCAN relaxed it. A reconstruction may have been missed, and no other thickness was tried.", "The remaining notes are on the crystal's structure and ground state.", "r²SCAN can give a metal moments that are too large, or that the real one lacks, and can choose the wrong order."], "caution": "The crystal's structure or ground state is in some doubt; see the notes after the results.", "structure": {"cell": {"a": 5.629}, "sites": [["Fe", "8c", 0.25, 0.25, 0.25], ["V", "4a", 0, 0, 0], ["Si", "4b", 0.5, 0.5, 0.5]], "relaxed_in": "r²SCAN", "starting_structure": "a calculated one from the Materials Project", "slab": {"atoms": 32, "thickness_A": 11.0, "surface_cell": {"a": 5.69, "b": 5.69, "gamma": 90.0}}}, "values": {"surface_energy_J_per_m2": 2.97, "work_function_eV": 4.09, "tensile_surface_stress_averaged_over_directions_N_per_m": 4.1, "outer_atoms_move_out_from_slab_middle_A": {"V": 0.11, "Si": 0.01}, "moment_within_spheres_of_topmost_atoms_μB": {"Fe": 2.54}, "their_moment_within_spheres_in_the_crystal_μB": {"Fe": 1.45}}, "ground_state": {"method": "r²SCAN", "program": "dft", "energy_above_hull_meV_per_atom": 0, "magnetic_order": "antiferromagnetic"}, "notes_on_the_results": {"notes": ["Another cut of this face gives 2.74 J/m², as the mean of its two sides.", "Another cut of this face gives 3.07 J/m².", "The remaining notes are on the crystal's structure and ground state.", "In its magnetic order, a distortion strains the crystal by up to 2.4%, which is averaged out in the structure that is given."]}, "run_times": {"this_property": ["The learned potential PET-OMat, first guess at the structure, which DFT may not use (8 atoms): 10 s on 4 vCPUs (AMD EPYC).", "The learned potential PET-OMat, screening and relaxations of candidate slabs, 3 runs (at most 96 atoms): from 47 s (1 face) to 76 s (7 faces) on 16 vCPUs, summing to 2.9 min.", "r²SCAN relaxation in a fixed cell, 6 runs (spin-polarised, cell with vacuum): from 17 s (16 atoms, 81 k-points, 5 steps) to 5.9 min (64 atoms, 27 k-points, 8 steps) on 16 vCPUs (AMD EPYC), summing to 13 min.", "r²SCAN single point, 11 runs (spin-polarised): from 21 s (8 atoms, 2,352 k-points) to 3.9 min (64 atoms, 56 k-points, cell with vacuum) on 16 vCPUs (AMD EPYC), summing to 16 min.", "Together these used 8.4 vCPU-hours.", "These runs were for 6 cuts of its faces together."]}}